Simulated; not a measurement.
{"formula": "MnGaO3", "space_group": "Cmcm", "property": "dielectric response", "method": {"name": "r²SCAN+U (U = 1.7 eV on Mn) finite displacements for the vibrations and the Born charges, by forces and Berry phases, and HSE06 perturbation theory for the electronic permittivity, at 0 K, in its magnetic order", "program": "dft", "known_error": "In our tests of this method on magnetic insulators in which HSE06 gave a value, most of them with a U, the electronic permittivity was typically 5% from the measured one (12 crystals, whose mean errors reached 10%), and the static one typically 7% (15, many measured at room temperature, whose mean errors reached 21%)."}, "notes": ["Perturbation theory here doesn't take r²SCAN with spin, so the electronic permittivity is HSE06's, on the same structure.", "The indices and the reflectance, at normal incidence, hold well below the gap and above the vibrations, and the polarisability is by Clausius and Mossotti's relation. A single permittivity is a mean over directions, and the single index and the reflectance follow from the mean electronic permittivity. The principal indices are listed lowest first, and the birefringence is their spread.", "Tensors have x along a and y in the plane of a and b, and a Born tensor is that of the atom at its site's listed position, with a row for each direction of the field. An element's sites are numbered in the structure's order.", "The listed frequencies are harmonic, at Γ and transverse, with each degenerate set given once. Stability away from Γ wasn't calculated.", "The remaining notes are on the crystal's structure and ground state.", "In our tests on oxides, the gap in r²SCAN with a U missed measured ones by 0.5 eV on average, and was about as often too wide as too narrow.", "r²SCAN+U can choose the wrong magnetic order, or give one to a crystal that really has none.", "With a U, an order of the d orbitals can distort a crystal far more than it really does."], "caution": "The crystal's structure or ground state is in some doubt; see the notes after the results.", "values": {"static_permittivity": 13.6, "electronic_permittivity": 4.43, "ionic_permittivity": 9.16, "refractive_index": 2.11, "principal_refractive_indices": [1.998, 2.001, 2.301], "birefringence": 0.303, "reflectance_below_the_gap": 0.127, "electronic_polarisability_Å3_per_formula_unit": 6.69, "static_permittivity_tensor": [[12.4, 0, 0], [0, 10.6, 0], [0, 0, 17.7]], "electronic_permittivity_tensor": [[5.3, 0, 0], [0, 3.99, 0], [0, 0, 4.01]], "born_charges_e": [{"site": "Mn", "mean": 3.13, "tensor": [[4.71, 0, 0], [0, 2.7, 0.29], [0, -0.2, 1.97]]}, {"site": "Ga", "mean": 3.21, "tensor": [[2.65, 0, 0], [0, 3.0, 0], [0, 0, 3.98]]}, {"site": "O1", "mean": -2.12, "tensor": [[-2.12, 0, 0], [0, -2.4, 0], [0, 0, -1.86]]}, {"site": "O2", "mean": -2.11, "tensor": [[-2.62, 0, 0], [0, -1.65, -0.11], [0, 0.12, -2.05]]}], "infrared_active_frequencies_cm-1": [103, 139, 147, 205, 227, 270, 335, 364, 450, 608, 627, 664, 674], "permittivity_that_each_adds": [0.49, 0.23, 0.02, 0.36, 2.41, 1.43, 1.33, 0.01, 2.14, 0.24, 0.2, 0.3, 0.0], "other_optical_frequencies_cm-1": [101, 105, 105, 176, 346, 356, 392, 395, 426, 449, 627, 651, 666, 671], "highest_polar_longitudinal_frequency_cm-1": 759}, "structure": {"cell": {"a": 3.017, "b": 5.866, "c": 11.868}, "sites": [["Mn", "4a", 0, 0, 0], ["Ga", "4c", 0, 0.3771, 0.25], ["O", "4c", 0, 0.0584, 0.25], ["O", "8f", 0, 0.3657, 0.0826]], "relaxed_in": "r²SCAN+U (U = 1.7 eV on Mn)", "starting_structure": "a calculated one from the Alexandria database"}, "ground_state": {"method": "r²SCAN+U", "program": "dft", "energy_above_hull_meV_per_atom": 47, "magnetic_order": "antiferromagnetic"}, "notes_on_the_results": {"notes": ["Of the 9.16 that the ions add to the mean permittivity, 2.41 comes from the vibration at 227 cm⁻¹ (kinetic energy 79% O and 19% Mn), 2.14 from that at 450 cm⁻¹ (71% O and 28% Mn) and 1.43 from that at 270 cm⁻¹ (53% Ga, 25% O and 22% Mn). The lowest vibration that adds 0.1 or more is at 103 cm⁻¹ (83% Mn and 17% O), and adds 0.49. The polar vibrations' mean frequency, weighted by what each adds and taken over inverse squares, is 241 cm⁻¹.", "The lowest optical vibration's kinetic energy is 82% Ga and 18% O, and the highest one's 80% O and 18% Mn.", "The structure's symmetry forbids piezoelectricity.", "For comparison, the crystal was relaxed again and calculated wholly in PBEsol, with a U of 3.9 eV on Mn. Its volume there is 0.4% larger. Its gap on the k-mesh is then 1.41 eV. That gives a mean electronic permittivity of 5.35 and a static one of 14.5, with the lowest vibration at 98 cm⁻¹. That relaxation, and any run in PBEsol with phonons or Berry phases, count in this record's times, but not in its values.", "The remaining notes are on the crystal's structure and ground state.", "The crystal's relaxation began in space group P6_3/mmc with 10 atoms in the primitive cell, and didn't keep that symmetry.", "Against the structure on which the magnetic orders were first compared, the lowest one's relaxation strains the crystal by up to 6.2% and shifts atoms by up to 0.32 Å."]}, "run_times": {"this_property": ["r²SCAN+U finite-difference Γ-point phonons with their ground state (40 atoms, 48 k-points, spin-polarised): 17 min on 16 vCPUs (Intel Xeon).", "r²SCAN+U single point with Berry-phase polarisation, 18 runs (40 atoms, 75 k-points, spin-polarised): 9 s to 2.9 min each on 16 vCPUs, summing to 29 min.", "HSE06 single point (40 atoms, 18 k-points, spin-polarised): 3.8 min on 16 vCPUs (AMD EPYC).", "HSE06 DFPT permittivity and Born charges with their ground state (40 atoms, 18 k-points, further k-points of its own for the field's response, spin-polarised): 17 min on 32 vCPUs (Intel Xeon).", "PBEsol+U single point, 2 runs (40 atoms, 24 k-points, spin-polarised): 24 to 61 s each on 4 vCPUs (Intel Xeon).", "PBEsol+U single point (40 atoms, 100 k-points, spin-polarised): 10 s on 16 vCPUs (AMD EPYC).", "PBEsol+U search for the lowest filling of the orbitals (40 atoms, 8 k-points, spin-polarised, light settings): 26 s on 4 vCPUs (Intel Xeon).", "PBEsol+U relaxation (40 atoms, 24 k-points, spin-polarised, 6 steps): 31 s on 16 vCPUs (Intel Xeon).", "PBEsol+U single point with band energies, 2 runs (40 atoms, 100 k-points, spin-polarised): 18 s (bands at 4 k-points) and 56 s (bands at 57 k-points) on 16 vCPUs (Intel Xeon).", "PBEsol+U DFPT Γ-point phonons, permittivity and Born charges with their ground state (40 atoms, 64 k-points, further k-points of its own for the field's response, spin-polarised): 9.3 min on 16 vCPUs (Intel Xeon).", "Together these used 25 vCPU-hours."]}}